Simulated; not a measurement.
{"formula": "Hf2TiN", "space_group": "Immm", "property": "electric field gradients and quadrupole couplings", "method": {"name": "r²SCAN", "program": "dft", "known_error": "In our tests on 74 crystals, 83 quadrupole couplings of various elements lay typically 10% from the measured ones, and within 25% four times in five, though small ones can be far off."}, "notes": ["The gradients are for atoms at rest. Vzz is the tensor's principal value of largest size. A coupling is the size of eQVzz/h, for the isotope's tabulated quadrupole moment Q (Stone, IAEA, INDC(NDS)-0833, 2021).", "Spin–orbit coupling is left out, which can move the gradients at and beside Hf. In our tests it moved some heavy elements' by next to nothing, and Bi's in Bi₂Se₃ by over half."], "caution": "Some of these results are doubtful; see the notes after them.", "structure": {"cell": {"a": 3.268, "b": 4.086, "c": 9.719}, "sites": [["Hf", "4i", 0, 0, 0.3443], ["Ti", "2a", 0, 0, 0], ["N", "2d", 0.5, 0, 0.5]], "relaxed_in": "r²SCAN", "starting_structure": "a calculated one from the Alexandria database"}, "values": {"sites": {"Hf": {"Vzz_1e21_V_per_m2": 15.0, "asymmetry": 0.36, "isotope": "177Hf", "quadrupole_coupling_size_MHz": 1219, "highest_NQR_line_MHz": 258}, "Ti": {"Vzz_1e21_V_per_m2": -8.23, "asymmetry": 0.17, "isotope": "49Ti", "quadrupole_coupling_size_MHz": 49.1, "highest_NQR_line_MHz": 10.5}, "N": {"Vzz_1e21_V_per_m2": -1.75, "asymmetry": 0.16, "Vzz_axis": "along b (towards a neighbouring Ti)", "isotope": "14N", "quadrupole_coupling_size_MHz": 0.866, "highest_NQR_line_MHz": 0.684}}}, "ground_state": {"method": "r²SCAN", "program": "dft", "energy_above_hull_meV_per_atom": 60, "magnetic_order": "none"}, "notes_on_the_results": {"notes": ["By Löwdin's projections, N's p orbital along the axis of Vzz holds 1.43 electrons, and the two across it 1.39 each on average. These counts move charge from anions to cations, so they compare only between sites with like neighbours, and to about 0.03 electron. In our tests an imbalance of under 0.2 electron followed the gradient poorly.", "At Hf and Ti, a coarser mesh of k-points may change the gradient by up to a quarter, or by 0.04 × 10²¹ V/m² where it is small."]}, "run_times": {"this_property": ["r²SCAN single point with electric field gradients, 2 runs (4 atoms): 15 s (6,000 k-points) and 34 s (15,360 k-points) on 16 vCPUs (AMD EPYC).", "r²SCAN single point (4 atoms, 3,200 k-points): 38 s on 4 vCPUs (AMD EPYC).", "Together these used 16 vCPU-minutes."]}}